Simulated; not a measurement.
{"formula": "TlMnF4·H2O", "space_group": "C2/c", "property": "Bader charges", "method": {"name": "r²SCAN+U (U = 1.7 eV on Mn), with Bader's analysis of the density", "program": "our DFT code", "known_error": "In our tests on over 100 crystals, our DFT code's and VASP's mean charges of an element differed by 0.01 e in the median, and by about 0.3 e at most, in perchlorates, where our DFT code's match a calculation with all the electrons."}, "notes": ["Sites are numbered by element in the order of the structure's list, and are given only where an element's atoms differ by 0.05 e or more.", "A Bader charge is not an oxidation state: in a salt it's usually smaller, and in an alloy it also counts how the atoms share the space.", "Our own script averages the atoms' charges, and gives any maximum of the density on a bond between two like atoms of a non-metal or metalloid to those atoms.", "The values leave out spin–orbit coupling.", "The remaining notes are on the crystal's structure and ground state.", "In our tests on five chlorides and bromides, the gap in r²SCAN with a U was up to 1.5 eV too narrow. We have tested no fluoride, whose gap may be several eV too narrow.", "r²SCAN+U can choose the wrong magnetic order, or give one to a crystal that really has none."], "values": {"mean_charges_e": {"Tl": 0.91, "Mn": 2.03, "O": -1.24, "H": 0.64, "F": -0.74}, "charges_of_unlike_sites_e": {"F1": -0.75, "F2": -0.74, "F3": -0.78, "F4": -0.72}, "mean_basin_volumes_Å3": {"Tl": 28.3, "Mn": 7.7, "O": 17.2, "H": 1.7, "F": 14.3}}, "structure": {"cell": {"a": 13.626, "b": 6.6, "c": 10.361, "beta": 102.4}, "sites": [["Tl", "8f", 0.0812, 0.2366, 0.4347], ["Mn", "4c", 0.25, 0.25, 0], ["Mn", "4e", 0, 0.744, 0.25], ["O", "8f", 0.2343, 0.3153, 0.2003], ["H", "8f", 0.1794, 0.4103, 0.2006], ["H", "8f", 0.2059, 0.1205, 0.7468], ["F", "8f", 0.0713, 0.4543, 0.6824], ["F", "8f", 0.0746, 0.0586, 0.6873], ["F", "8f", 0.1052, 0.2453, 0.9384], ["F", "8f", 0.2499, 0.4789, 0.4671]], "relaxed_in": "r²SCAN+U (U = 1.7 eV on Mn)", "starting_structure": "a calculated one from the Materials Project"}, "ground_state": {"method": "r²SCAN+U", "program": "our DFT code", "energy_above_hull_meV_per_atom": 0, "magnetic_order": "ferrimagnetic"}, "notes_on_the_results": {"notes": ["The remaining notes are on the crystal's structure and ground state.", "Its opposed Mn moments are equal, as in an antiferromagnet, and it counts as ferrimagnetic only because no symmetry relates their sites."]}, "run_times": {"this_property": ["Our DFT code, r²SCAN+U single point with Bader charges (36 atoms, 108 k-points, spin-polarised): 1.7 min on 16 vCPUs (AMD EPYC)."]}}